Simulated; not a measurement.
{"formula": "MgSc5Se8", "space_group": "F-43m", "property": "optical response and colour of a metal", "method": {"name": "r²SCAN+rVV10", "program": "dft", "known_error": "In our tests on 21 metals, its reflectance near 633 nm missed the measured one by 4 percentage points in the median, but by 19 to 28 in copper, TiN and AuAl₂, and in an earlier test by 38 in VN."}, "notes": ["The spectrum is that of independent particles, without local fields or spin–orbit coupling. The free electrons' damping isn't calculated, but taken as 0.1 eV. The transitions between bands are smeared by 0.1 eV, and their lifetimes, which would smooth peaks and dips, are left out.", "A reflectance is a flat surface's at normal incidence, and the colour is that of its mirror reflection in daylight. They and ε are means over polarisations. The film is free-standing and has that mean ε, and the sunlight is AM1.5G. The sphere is far smaller than the wavelength, and a value for a range is a mean over photon energy.", "The lowest plasmon is taken as the first energy at which ε₁ rises through zero with an ε₂ under 2, or under 5 if that zero is sharp. The strongest peak of energy loss can lie far higher. Over 8 eV ε₁ often grazes zero, so the plasmon can be many eV wide, and another zero could have counted. Its energy hasn't been tested against measurement."], "values": {"unscreened_plasma_energy_of_free_electrons_eV": 1.9, "lowest_plasmon_eV": 17.35, "interband_onset_eV": null, "reflectance_percent": {"450 nm": 32, "550 nm": 24, "633 nm": 21, "650 nm": 20}, "permittivity_at_633_nm": {"ε1": 7.1, "ε2": 0.06}, "interband_ε2": {"0.5 eV": 2.9, "0.75 eV": 2.0, "1 eV": 0.26, "1.25 eV": 0.77, "1.5 eV": 0.37, "2 eV": 0.01, "3 eV": 8.3, "5 eV": 8.8}, "colour_CIELAB": {"L*": 56, "a*": 0, "b*": -12, "C*": 12}, "sunlight_absorbed_by_an_opaque_piece_percent": 78, "daylight_through_a_10_nm_film_percent": 84, "absorption_of_a_small_sphere_in_water_um2_per_um3": {"400 to 700 nm": 2.5, "700 to 1350 nm": 1.3}, "mean_interband_ε2_from_800_to_2500_nm": 1.2}, "structure": {"cell": {"a": 11.162}, "sites": [["Mg", "4a", 0, 0, 0], ["Sc", "4c", 0.25, 0.25, 0.25], ["Sc", "16e", 0.6275, 0.6275, 0.6275], ["Se", "16e", 0.3826, 0.3826, 0.3826], ["Se", "16e", 0.8683, 0.8683, 0.8683]], "relaxed_in": "r²SCAN+rVV10", "starting_structure": "a calculated one from the Alexandria database"}, "ground_state": {"method": "r²SCAN+rVV10", "program": "dft", "energy_above_hull_meV_per_atom": 78, "magnetic_order": "none"}, "notes_on_the_results": {"notes": ["The mean ε₁ first rises through zero at 0.81 eV, but with an ε₂ of 2.2 that is too damped to count as a plasmon. With such a loss a zero counts only if its width is under a fifth of its energy, and this one's width is 0.33 eV. The lowest zero that is sharp, or has little loss, is the plasmon at 17.35 eV.", "Up to 8 eV, the mean ε₂ of the transitions between bands has 5 peaks, of which the lowest in energy and the most prominent are 3.1 at 0.6 eV, 8.7 at 3.1 eV, 8.1 at 4.3 eV and 10 at 5.3 eV. It is already over 1 at 0.3 eV, the lowest energy that is looked at, so no onset is given. But it falls under 1 higher up. Counting only energies below 5 eV, it stays there longest from 0.87 eV, and that stretch ends at 2.57 eV. A clear window, in which it stays under 1 just above the plasmon, is looked for only where the plasmon lies under 5 eV.", "Between 0.5 and 5 eV, a small sphere of it in water absorbs with its most prominent peak at 0.69 eV, where its cross-section for each volume is 16 μm² per μm³ and ε is −1.6 + 3.6i. By 5 eV that cross-section has risen further, to 29. The sphere's plasmon needs ε₁ near −3.5 and a small ε₂.", "The remaining notes are on the crystal's structure and ground state.", "The ground state's Fermi level lies about 0.4 eV above a gap of about 1.9 eV, with 1 electron between them for every 14 atoms."]}, "run_times": {"this_property": ["r²SCAN+rVV10 single point with independent-particle optics (14 atoms, 6×6×6 k-mesh, 221 bands, k·p interpolation between the k-points): 4.4 min on 4 vCPUs (Intel Xeon)."]}}